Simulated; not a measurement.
{"formula": "ZrAl8C7", "space_group": "R-3m", "property": "lattice thermal conductivity", "of": {"temperature_K": 600}, "method": {"name": "the phonons' Boltzmann equation with three-phonon, four-phonon and isotope scattering but none by electrons, and wave-like tunnelling between branches, on forces from r²SCAN", "program": "The DFT code, phono3py 4.13 and FourPhonon 1.3, with our own scripts for the force constants", "known_error": "In our test of r²SCAN near 300 K on 44 crystals that are bonded in three dimensions, it lay typically 13% above single crystals' measured values and 50% above polycrystals', and one in ten was off by a factor of 2. None of those was a metal or a magnet, or held hydrogen."}, "notes": ["The crystal is taken as perfectly ordered, and any mixing of its elements on one kind of site, as in a solid solution, would usually lower the conductivity, and greatly if their masses differ widely.", "The conductivity is a mean over directions, for the perfect lattice as it is at 0 K, whether or not that survives to this temperature.", "The force constants were fitted to the forces in 84 randomly displaced supercells, without the long-range forces of Born charges, which need a gap.", "In r²SCAN the crystal has no gap, or one of under 0.1 eV. Heat that electrons carry, which is most of a good metal's, is left out, and so is their scattering of phonons. In our test, InAs, InSb and black phosphorus, whose calculated gaps are under 0.1 eV, came within 13% of their measured conductivities. Cu, TiC and θ-TaN came within 15% of the lattice's part in published calculations that have that scattering, but W was 4 times as high. Al was about 2 to 3.5 times as high as published even without it.", "The strongest bonds set the cubic forces' share, which says little of a loosely held atom.", "The carriers' medians are weighted by the heat that each mode carries, and that of the free path needn't be the product of the other two. These medians follow whichever modes still carry the heat, so more scattering can raise them.", "The carriers' speed along a direction is only its part that way, and the figures that name no direction are of the mean.", "Branches are counted from the lowest at each wavevector.", "The phonons' mesh has 507 wavevectors, and a listed mode's share of the heat is that of all its equivalent wavevectors together. The modes nearest Γ also stand for the longer waves that the mesh misses, so their shares, and those of the lowest frequencies, depend on the mesh.", "Tunnelling between branches is in the conductivity, and is left out of the shares of the heat and of the medians. Tunnelling isn't calculated again for any figure in grains, with one isotope or without four-phonon scattering.", "The grains' walls are taken to scatter every phonon.", "The heat capacity and the diffusivity too are the vibrations' alone.", "The supercells' electrons are smeared by 0.2 eV, which weakens any anomaly that comes from the Fermi surface.", "Wavevectors q are in the reciprocal axes of the conventional cell."], "caution": "The crystal's structure or ground state is in some doubt; see the notes after the results.", "values": {"conductivity_W_per_m_K": 8.4, "conductivity_by_axis_W_per_m_K": {"a": 10, "b": 10, "c": 4.3}, "isotopically_pure_conductivity_W_per_m_K": 8.5, "conductivity_in_100_nm_grains_W_per_m_K": 6.7, "lattice_thermal_diffusivity_mm2_per_s": 2.7, "isochoric_heat_capacity_MJ_per_m3_K": 3.17, "heat_carriers": {"median_free_path_nm": 11, "median_speed_km_per_s": 4.4, "median_lifetime_ps": 2.7, "percent_of_heat_capacity_that_carries_half_the_heat": 2.0}, "heat_carriers_along_the_best_direction": {"median_speed_km_per_s": 3.1, "median_lifetime_ps": 2.4, "percent_of_heat_capacity_that_carries_half_the_heat": 2.2}, "heat_carriers_along_the_worst_direction": {"median_speed_km_per_s": 4.7, "median_lifetime_ps": 12, "percent_of_heat_capacity_that_carries_half_the_heat": 0.06}, "frequency_below_which_heat_is_carried_cm-1": {"50%": 162, "90%": 416}, "percent_of_heat_by_frequency_cm-1": {"0 to 50": 4, "50 to 100": 27, "100 to 150": 16, "150 to 200": 13, "200 to 250": 9, "250 to 300": 6, "300 to 350": 8, "350 to 400": 5, "400 to 450": 6, "450 to 500": 2, "over 500": 5}, "percent_of_heat_by_branch": {"1": 10, "2": 17, "3": 9, "4": 7, "5": 8, "6": 5, "7 to 48": 45}, "modes_that_carry_the_most_heat": [{"branch": 2, "at": "q = (1/13, 0, 0)", "equivalent_wavevectors": 6, "frequency_cm-1": 53, "speed_km_per_s": 5.9, "lifetime_ps": 19, "percent_of_heat": 4.8}, {"branch": 3, "at": "q = (1/13, 0, 0)", "equivalent_wavevectors": 6, "frequency_cm-1": 84, "speed_km_per_s": 8.0, "lifetime_ps": 7.6, "percent_of_heat": 3.4}, {"branch": 1, "at": "q = (1/13, 0, 0)", "equivalent_wavevectors": 6, "frequency_cm-1": 51, "speed_km_per_s": 5.5, "lifetime_ps": 13, "percent_of_heat": 2.7}, {"branch": 5, "at": "q = (0, 1/13, 1)", "equivalent_wavevectors": 6, "frequency_cm-1": 109, "speed_km_per_s": 8.3, "lifetime_ps": 7.0, "percent_of_heat": 2.7}, {"branch": 2, "at": "q = (1/13, 0, 1)", "equivalent_wavevectors": 6, "frequency_cm-1": 66, "speed_km_per_s": 5.8, "lifetime_ps": 12, "percent_of_heat": 2.3}, {"branch": 2, "at": "q = (0, 0, 1)", "equivalent_wavevectors": 2, "frequency_cm-1": 33, "speed_km_per_s": 5.5, "lifetime_ps": 48, "percent_of_heat": 2.2}, {"branch": 1, "at": "q = (0, 0, 1)", "equivalent_wavevectors": 2, "frequency_cm-1": 33, "speed_km_per_s": 5.5, "lifetime_ps": 48, "percent_of_heat": 2.2}, {"branch": 1, "at": "q = (1/13, 0, 1)", "equivalent_wavevectors": 6, "frequency_cm-1": 63, "speed_km_per_s": 5.1, "lifetime_ps": 14, "percent_of_heat": 2.1}], "heat_capacity_weighted_anharmonic_linewidth_percent_of_frequency": 2.5, "cubic_forces_at_classical_thermal_displacements_percent_of_harmonic": 18, "four_phonon_percent_of_heat_carrying_phonons_scattering": 8, "tunnelling_percent_of_conductivity": 7}, "structure": {"cell": {"a": 3.343, "c": 57.824}, "sites": [["Zr", "3a", 0, 0, 0], ["Al", "6c", 0, 0, 0.1839], ["Al", "6c", 0, 0, 0.2544], ["Al", "6c", 0, 0, 0.3733], ["Al", "6c", 0, 0, 0.4438], ["C", "3b", 0, 0, 0.5], ["C", "6c", 0, 0, 0.217], ["C", "6c", 0, 0, 0.3095], ["C", "6c", 0, 0, 0.4066]], "relaxed_in": "r²SCAN", "starting_structure": "a calculated one from the Materials Cloud three-dimensional crystals database, as copied in the data set Massive Atomic Diversity"}, "ground_state": {"method": "r²SCAN", "program": "dft", "energy_above_hull_meV_per_atom": 11, "magnetic_order": "none"}, "notes_on_the_results": {"notes": ["The conductivity would be 9% higher without four-phonon scattering, and 2% lower in the relaxation-time approximation.", "Our own correction for the longest sound waves, which phono3py's mesh samples poorly, gives 10% of the conductivity.", "A separate calculation of its harmonic spectrum, by frozen waves, found no imaginary mode at its own wavevectors.", "The remaining notes are on the crystal's structure and ground state.", "The ground state's bands, in r²SCAN, touch or overlap only slightly, and that functional can close a real gap."]}, "run_times": {"this_property": ["Drawing of randomly displaced supercells: 2 s on 4 vCPUs (Intel Xeon).", "r²SCAN single point, 88 runs: from 11 s (48 atoms, 50 k-points) to 94 s (80 atoms, 30 k-points) on 16 vCPUs, summing to 44 min.", "phono3py and FourPhonon, phonon Boltzmann transport with three-phonon scattering and randomly sampled four-phonon processes, after a fit of force constants to given forces (16 atoms, 507 three-phonon q-points): 3.5 min on 16 vCPUs (Intel Xeon).", "Together these used 13 vCPU-hours."]}}